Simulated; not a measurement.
{"title": "Diffusion of In through Al₃Sc, by Al vacancies", "series": ["Guests in Al₃Sc, on the Al site", "In in intermetallic compounds, on a host atom's site"], "method": "Plane-wave PAW DFT in our DFT code, in a neutral periodic cell of the ideal crystal, of fixed size, at 0 K, with no zero-point energy or spin–orbit coupling. The learned potential PET-OMat-S 1.0 proposed starting structures, and gives none of the values. r²SCAN relaxed them with quicker settings: a 2×2×2 k-mesh, a smearing of 0.2 eV, coarser grids, larger cores for a host's late metals, and plane waves that fade out around 390 eV. r²SCAN's energies are single points at those structures, on a 6×6×6 mesh (interpolated from a coarser one) with that cutoff at 390 eV and a search for lower electronic and magnetic states, and are extrapolated from a smearing of 0.1 eV to none. PBEsol, RPBE and optB86b-vdW gave single points on the coarse mesh, with spin only where r²SCAN has moments and with those structures stretched to each one's own lattice, and take r²SCAN's correction for the mesh.", "search": "The potential found 9 forms and tried 28 paths between them. r²SCAN then made 9 relaxations, screened the saddles that could matter by single points, and made 7 climbing-image elastic bands, from bent starts. No saddle's vibrations were calculated. The search allows one vacancy, within 5.3 Å of the guest, and at most one host atom on a wrong site, so it leaves out clusters of vacancies. This is diffusion through the perfect lattice, while in a real film grain boundaries are often much faster.", "definitions": "The migration barrier is the highest saddle of the lowest path found on which the guest can travel without end, over the defect's lowest form. The pair has to travel as a whole, so the vacancy must also get round the guest, or leave it and come back. A binding energy is positive where the two attract. The activation energies are the highest saddle over the lone guest on its site, with and without the cost of making the vacancy, and hold at low temperature while few guests are paired. But where a vacancy costs less than the binding energy, most guests on these sites are paired in equilibrium, so the one with equilibrium vacancies counts from the pair, and equals the migration barrier. Clusters aren't allowed for. A guest that prefers another sort of site has to pay that difference too. A removed host atom goes to a reservoir at either of two limits. Each is where the host meets that pure element (face-centred cubic Al; hexagonal close-packed Sc) or, if that comes first, where the other element's vacancies cost nothing. Each method has its own limits, which are named as in r²SCAN. These are outer bounds, which ignore antisites, the host's other compounds and any that the guest would form. A relaxation volume is by how much the defect would swell a free crystal, and directions are on the conventional cell's three axes.", "known_errors": "Against measurements, the main method's activation energies with equilibrium vacancies, taken at a pure element's chemical potential or midway between the two and not at these records' narrower limits, were 51% off on average (2.25 eV, and at worst 101% too high, for Mo in MoSi₂) for 10 cases in TiC, ZrC, NbC, NiAl, MoSi₂, TiSi₂, CoSi₂ and TiN, and 9 were too high. That misses our mark for the values. The other functionals erred alike. The cell's size and the search's limits explain a part. The rest, which wasn't tested, is probably that real samples are off stoichiometry, and diffuse by clusters of defects or along boundaries. So diffusion in a real film may be many decades faster. The barrier wasn't checked apart from the other terms. In tests, a final mesh 1.6 times as dense moved 9 barriers by 0.01 eV on average (0.4% of their size, and 0.03 eV at most), and 21 vacancies' formation energies by 0.03 eV on average (1.4% of their size, and 0.13 eV at most). Cells of twice the size moved 14 barriers by 0.09 eV on average (3.0% of their size, and 0.39 eV at most), and 12 vacancies' formation energies by 0.07 eV on average (2.3% of their size, and 0.29 eV at most). VASP in our DFT code's place moved 7 barriers by 0.01 eV on average (0.3% of their size, and 0.02 eV at most), and 4 vacancies' formation energies by 0.01 eV on average (0.3% of their size, and 0.02 eV at most). The search can miss a lower path or form. Of 53 routes that a test searched again, twice as hard and with other potentials, 4 ended with a saddle or a resting form over 0.1 eV lower, and 2 with one that much higher, by up to 23% of the barrier. Binding energies are less sure in proportion. The denser mesh moved 7 of them by 0.03 eV on average (9% of their size, and 0.06 eV at most), and the larger cells moved 10 by 0.04 eV (10%, and 0.14 eV at most).", "host": {"name": "Al₃Sc", "structure": "Cu₃Au type", "space_group": "Pm-3m (221)", "r²SCAN lattice constants, Å": [4.087, 4.087, 4.087], "r²SCAN bulk modulus, GPa": 94, "supercell": "108 sites, at least 12.26 Å from their images", "formation energy, eV per atom": {"r²SCAN": -0.49, "PBEsol": -0.47, "RPBE": -0.44, "optB86b-vdW": -0.48}, "r²SCAN mean Bader charges, e": {"Al": -0.42, "Sc": 1.25}, "r²SCAN chemical potentials, in eV from the pure elements'": {"Al-rich": {"Al": 0.0, "Sc": -1.97}, "Sc-rich": {"Al": -0.66, "Sc": 0.0}}}, "values": {"migration barrier, eV": {"r²SCAN": 1.14, "PBEsol": 1.05, "RPBE": 0.99, "optB86b-vdW": 0.99}, "vacancy's formation energy, eV": {"against pure Al": {"r²SCAN": 1.51, "PBEsol": 1.57, "RPBE": 1.35, "optB86b-vdW": 1.45}, "Al-rich": {"r²SCAN": 1.51, "PBEsol": 1.57, "RPBE": 1.35, "optB86b-vdW": 1.45}, "Sc-rich": {"r²SCAN": 0.86, "PBEsol": 0.94, "RPBE": 0.76, "optB86b-vdW": 0.81}}, "activation energy with equilibrium vacancies, eV": {"Al-rich": {"r²SCAN": 2.47, "PBEsol": 2.46, "RPBE": 2.16, "optB86b-vdW": 2.28}, "Sc-rich": {"r²SCAN": 1.82, "PBEsol": 1.83, "RPBE": 1.58, "optB86b-vdW": 1.64}}, "binding energy of the lowest pair, eV": {"r²SCAN": 0.19, "PBEsol": 0.16, "RPBE": 0.17, "optB86b-vdW": 0.16}, "activation energy at a fixed concentration of vacancies, eV": {"r²SCAN": 0.96, "PBEsol": 0.88, "RPBE": 0.81, "optB86b-vdW": 0.83}, "r²SCAN binding energy of a pair 5.01 Å apart, partly with the quicker settings, eV": 0.0, "the path's highest hop that moves the guest": {"in which": "the guest moves 2.65 Å", "its top over the lowest pair, eV": {"r²SCAN": 0.88, "PBEsol": 0.85, "RPBE": 0.72, "optB86b-vdW": 0.79}}, "directions": "That barrier is for travel in all three dimensions.", "agreement": "r²SCAN, PBEsol, RPBE and optB86b-vdW put the migration barrier from 0.99 to 1.14 eV, a spread of 13% of r²SCAN's value."}, "rates": {"about": "Each is log₁₀ of a rate in s⁻¹, as ν exp(−E/kT) with that functional's energy. ν is 5 THz, the frequency in a sine-shaped well of the limiting hop's r²SCAN height, length and mass. That leaves out the entropy and the number of equivalent hops, which can add two or more decades, and an error of 0.1 eV is 0.75 decades at 400 °C.", "one pair's passages over the highest saddle": {"100 °C": {"r²SCAN": -2.7, "PBEsol": -1.5, "RPBE": -0.7, "optB86b-vdW": -0.7}, "400 °C": {"r²SCAN": 4.1, "PBEsol": 4.8, "RPBE": 5.3, "optB86b-vdW": 5.3}, "800 °C": {"r²SCAN": 7.3, "PBEsol": 7.8, "RPBE": 8.1, "optB86b-vdW": 8.1}}}, "the lowest form, in r²SCAN": {"form": "The guest is on a site of Al, 0.12 Å from its centre. Empty site: Al (2.8 Å from the guest).", "guest's nearest atoms' distances, Å": {"Al": [2.87, 2.87, 2.94, 2.94, 3.0, 3.0, 3.03], "Sc": [2.9, 2.9, 2.97, 2.97]}, "guest's Bader charge, e": -0.95, "guest's Bader volume, Å³": 26.3, "guest's moment, μB": 0.0, "relaxation volume, Å³": 5.7, "atoms around the guest (x y z from it, Å)": "Al -2.09 0.06 1.98; Al 2.09 0.06 1.98; Sc -2.10 -2.00 -0.12; Sc 2.10 -2.00 -0.12; Al 0.00 -2.02 -2.13; Al 0.00 2.18 1.97; Sc 2.06 2.13 -0.09; Sc -2.06 2.13 -0.09; Al -2.08 0.07 -2.16; Al 2.08 0.07 -2.16; Al 0.00 2.13 -2.15"}, "the highest saddle, in r²SCAN": {"on a hop in which": "an atom of Al moves 2.82 Å", "that atom's nearest atoms' distances, Å": {"Al": [2.57, 2.57, 3.07, 3.32], "Sc": [2.75, 2.75], "In": [2.96]}, "guest's nearest atoms' distances, Å": {"Sc": [2.91, 2.91, 2.95, 2.95], "Al": [2.91, 2.93, 2.95, 2.95, 2.96, 2.96, 3.04, 3.04]}, "guest's Bader charge, e": -1.02, "guest's Bader volume, Å³": 25.4, "guest's moment, μB": 0.0, "relaxation volume, Å³": 9.5, "atoms around the guest (x y z from it, Å)": "Sc -2.07 -2.04 0.00; Sc 2.07 -2.04 0.00; Al 0.00 2.07 2.05; Al 0.00 -2.08 -2.06; Al 2.09 0.01 -2.08; Al -2.09 0.01 -2.08; Sc 2.08 2.09 -0.02; Sc -2.08 2.09 -0.02; Al 0.00 2.10 -2.08; Al 0.00 -0.91 2.82; Al -2.26 0.04 2.04; Al 2.26 0.04 2.04"}, "path": {"about": "Energies here are r²SCAN's with the quicker settings, over form A, which is the lowest with the final ones. These hops can be repeated without end, and each round advances the guest by 2.89 Å along [0 1 -1] on average.", "forms": {"A": {"energy, eV": 0.0, "form": "The guest is on a site of Al, 0.12 Å from its centre. Empty site: Al (2.8 Å from the guest)."}, "B": {"energy, eV": 0.2, "form": "The guest is on a site of Al, 0.03 Å from its centre. Empty site: Al (4.1 Å from the guest)."}, "C": {"energy, eV": 0.2, "form": "The guest is on a site of Al, 0.03 Å from its centre. Empty site: Al (4.1 Å from the guest)."}}, "hops": [{"from": "A", "to": "B", "in which": "an atom of Al moves 2.82 Å", "top, eV": 1.13}, {"from": "B", "to": "A", "in which": "an atom of Al moves 2.82 Å", "top, eV": 1.13}, {"from": "A", "to": "C", "in which": "an atom of Al moves 2.8 Å", "top, eV": 1.07}, {"from": "C", "to": "A", "in which": "an atom of Al moves 2.8 Å", "top, eV": 1.07}, {"from": "A", "to": "A", "in which": "the guest moves 2.65 Å", "top, eV": 0.87}]}, "run_times": ["r²SCAN relaxation of the perfect supercell, in our DFT code (108 atoms): 33 s on 16 vCPUs (AMD EPYC).", "r²SCAN single points at the full cutoff, on the fine mesh with a search for lower electronic states, and on the coarse mesh, in our DFT code, 9 runs (107 to 108 atoms): 303 to 731 s each on 16 vCPUs (AMD EPYC, AMD EPYC 9755, Intel Xeon).", "single points in PBEsol, RPBE, optB86b-vdW, in our DFT code, 4 runs (107 to 108 atoms): 71 to 953 s each on 8 vCPUs (AMD EPYC, Intel Xeon).", "relaxations of a reference crystal or molecule in each functional, in our DFT code, 8 runs (1 to 4 atoms): 5 to 25 s each on 8 vCPUs (AMD EPYC, Intel Xeon).", "a search for forms and paths with the learned potential PET-OMat-S 1.0, which only proposes structures (107 atoms): 129 s on 8 vCPUs (Intel Xeon).", "a stretch of the search for the lowest path, which is many r²SCAN relaxations and elastic bands, in our DFT code, 2 runs (107 atoms): 2 to 2,959 s each on 16 vCPUs (AMD EPYC 9755, Intel Xeon).", "a search for single sites' forms with the learned potential PET-OMat-S 1.0, which only proposes structures, 2 runs (107 to 108 atoms): 43 to 114 s each on 4 vCPUs (Intel Xeon).", "r²SCAN relaxations of one site, in our DFT code, 2 runs (107 to 108 atoms): 39 to 89 s each on 8 vCPUs (AMD EPYC)."]}